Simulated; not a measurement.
{"formula": "Sr2EuNbO6", "space_group": "P2_1/c", "property": "magnetic ordering temperature, exchange couplings and magnons", "method": {"name": "r²SCAN+U (U = 5.4 eV on Eu) linear response, with a classical Monte Carlo", "program": "The DFT code and UppASD 6.0.2", "known_error": "Our tests had too few crystals with such spins to give its error."}, "notes": ["These values belong to the calculated collinear order, which may well not be the real one, and another order would have others.", "The spins are turned slightly, with all the electrons free to relax, and the energy is mapped on E = −Σ J e·e over pairs of unit vectors, so a positive J favours parallel spins.", "The response is on a k-mesh of 64 points, with 212 empty bands and a smearing of 0.05 eV.", "The Curie–Weiss temperature is much rougher than an ordering temperature, and can have the wrong sign where couplings compete.", "With the same couplings, quantum spins S would have mean-field and Curie–Weiss temperatures (S + 1)/S times as large as these classical ones.", "The model leaves out the spins' dipolar energy, which matters where they order at a few kelvin.", "With a U the couplings and magnons may still be too strong. Classical spins order too low, which can hide that in the temperature.", "The remaining notes are on the crystal's structure and ground state.", "r²SCAN puts Eu's filled 4f levels too high, which narrows the gap of a compound of divalent Eu or closes it, and its volume can be 5% too small. It also binds trivalent Eu too weakly, by about 0.6 eV for each Eu atom beyond its usual error, in our test against measurement.", "Beside the open 4f shell of trivalent Ce, Eu or Yb, the gap in r²SCAN usually opens at the 4f levels, and was 4 to 8 times too narrow in our tests on five oxides.", "r²SCAN can choose the wrong magnetic order, or give one to a crystal that really has none."], "caution": "Some of these results are doubtful; see the notes after them.", "values": {"curie_temperature_K": null}, "structure": {"cell": {"a": 5.849, "b": 5.944, "c": 10.121, "beta": 124.96}, "sites": [["Sr", "4e", 0.2595, 0.041, 0.7491], ["Eu", "2a", 0, 0, 0], ["Nb", "2d", 0.5, 0, 0.5], ["O", "4e", 0.1793, 0.0329, 0.2686], ["O", "4e", 0.271, 0.6932, 0.0436], ["O", "4e", 0.3639, 0.2271, 0.0526]], "relaxed_in": "r²SCAN", "starting_structure": "a guess, made by putting other elements into another crystal's structure, and relaxing or resizing it with learned potentials"}, "ground_state": {"method": "r²SCAN", "program": "dft", "energy_above_hull_meV_per_atom": 0, "magnetic_order": "ferromagnetic", "kind_of_order_is_decided_in_this_method": false}, "notes_on_the_results": {"notes": ["None of the figures below is given as a value, since its Eu has the moment of the trivalent ion, whose real orbital moment cancels its spin, so that the real crystal may lack the model's spins on Eu.", "In this calculation it is an insulator. Its spins are Eu 6.00 μB, with what they induce around them.", "The chief couplings in meV, each with the first atom's number of such neighbours: Eu–Eu −0.01 (2 at 5.85 Å), +0.01 (2 at 5.94 Å), −0.02 (2 at 8.30 Å), −0.02 (4 at 8.34 Å).", "All of one atom's couplings add up to: Eu −0.03 meV. The model fades them out between 7 and 14 Å, and each sum is of the faded ones, though the chief couplings are given whole. Couplings that aren't listed change these sums markedly.", "Cooled in UppASD, the model ends in another collinear order, 0.09 meV per spin below this order. In that state the Eu–Eu pairs at 8.30 Å that are parallel in this order have a mean cosine of −1.00, and the Eu–Eu pairs at 8.34 Å that are parallel in this order have a mean cosine of −1.00.", "In a classical Monte Carlo (UppASD) the cooled state orders at 0.43 K, against 0.56 K in mean field. That state isn't the collinear order that was calculated. Couplings from small turns may not hold so far from the calculated order, so they suggest only that turning some spins would lower it. The Curie–Weiss temperature is −0.10 K for these classical spins.", "In our tests this response put near neighbours' couplings up to about 4 meV too far in favour of the order that it started from. With couplings as weak as these, that can decide whether the order is stable, and raise its temperature and its magnons' energies and speeds.", "The remaining notes are on the crystal's structure and ground state.", "Learned potentials relaxed some other structures of this formula and put them higher, and DFT didn't calculate them, so one may still be lower.", "Its Eu has a moment of about 6 μB, which marks it as trivalent, or nearly so. The real trivalent ion has no moment in its ground state, since its orbital moment, which is left out here, cancels its spin. r²SCAN also puts its one empty majority-spin 4f level at or just above the Fermi level, which closes any real gap or makes it far too narrow.", "The magnetic order is undecided, since the lowest states are too close to rank with confidence.", "The gap depends on the order: in r²SCAN and on the same k-points, another state, with opposed spins and no net moment, has a gap that is 0.10 eV wider."]}, "run_times": {"this_property": ["r²SCAN+U single point (20 atoms, 60 k-points, spin-polarised, light settings): 21 s on 16 vCPUs (Intel Xeon).", "r²SCAN+U single point with exchange couplings (20 atoms, 64 k-points, spin-polarised): 6.2 min on 16 vCPUs (Intel Xeon).", "UppASD, classical Heisenberg Monte Carlo temperature scan with the model's ground state (2 spins and 78 couplings per cell, supercells of some thousands of spins): 28 s on 16 vCPUs (AMD EPYC).", "Together these used 1.9 vCPU-hours."]}}